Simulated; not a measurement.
{"formula": "LaAlO3", "space_group": "Cmcm", "property": "point defect", "of": {"defect": "O vacancy", "site": ["O", "8f", 0, 0.3118, 0.0911]}, "method": {"name": "DD-RSH-CAM supercell at one k-point, with the atoms held where r²SCAN left them after a search in PBEsol, and corrected for its size", "program": "VASP 6.6.1, with our DFT code for the band gap and the permittivities, and pydefect 0.10.1 for the correction", "known_error": "Seven anion vacancies' levels were 0.2 eV from measured ones on average."}, "notes": ["The remaining notes are on the crystal's structure and ground state.", "The gap in r²SCAN is typically 20 to 30% too narrow, by our tests."], "caution": "Some of these results are doubtful; see the notes after them.", "values": {"stable_charges": null, "transition_levels": null}, "structure": {"cell": {"a": 12.304, "b": 7.095, "c": 10.177}, "sites": [["La", "4a", 0, 0, 0], ["La", "8e", 0.3292, 0, 0], ["Al", "4c", 0, 0.406, 0.25], ["Al", "8g", 0.1289, 0.7944, 0.25], ["O", "4c", 0, 0.9042, 0.25], ["O", "8f", 0, 0.3118, 0.0911], ["O", "8g", 0.1191, 0.5458, 0.25], ["O", "16h", 0.1773, 0.1565, 0.5936]], "relaxed_in": "r²SCAN", "starting_structure": "a calculated one from the Alexandria database"}, "ground_state": {"method": "r²SCAN", "program": "our DFT code", "energy_above_hull_meV_per_atom": 50, "magnetic_order": "none"}, "notes_on_the_results": {"notes": ["Charges from +2 to −2 were calculated, in a supercell of 90 atoms whose images lie 10.2 Å apart. There, at one mean-value k-point, away from Γ, VASP relaxed eleven defect structures with PBEsol, and then, with r²SCAN, the best at each charge that the defect held. A relaxation stops, often at its first step in the second functional, once it is predicted to gain under 4 meV more in the first or 8 meV in the second, and that gain is counted. One that runs out of steps may have up to 50 meV left. The size correction (after Kumagai and Oba) uses a static permittivity of 10.8 to 15.0 by axis. Of three sites it is on the one that is lowest at a charge of +2, by 0.39 and 0.39 eV in PBEsol. Its other charges were started only there, and on another site its levels may differ. Of the four sites that O has, only three were calculated.", "VASP then ran DD-RSH-CAM on five of the defect's structures and on the perfect cell, with the atoms held. Those are the states that were stable in r²SCAN or might become so, and the hybrid hasn't tested any other charge. The valence-band top is the perfect cell's highest level, moved by r²SCAN's step from its k-point to the true top, and the gap of 7.8 eV is DD-RSH-CAM's by our DFT code. DD-RSH-CAM's share of exact exchange falls from 100% at short range to 30% at long range, which is the inverse of the crystal's electronic permittivity, and is half way between at 0.4 Å.", "Its levels in DD-RSH-CAM aren't settled, since not every run finished soundly.", "Counting from the valence-band top, the study from r²SCAN's energies, in HSE06's gap of 6.1 eV, has (+2/+1) at 2.69 eV; (+1/0) at 3.81 eV; (0/−1) at 5.68 eV; (−1/−2) at 6.03 eV. That puts (+2/+1) 3.39 eV, (+1/0) 2.27 eV, (0/−1) 0.40 eV and (−1/−2) 0.05 eV below HSE06's conduction-band bottom.", "These further numbers aren't settled. By DD-RSH-CAM's own states, at +2, +1 and 0, (+2/+1) lies 3.76 eV below the conduction-band bottom, and (+1/0) lies 2.77 eV below the conduction-band bottom.", "The remaining notes are on the crystal's structure and ground state.", "The crystal lies 50 meV per atom above another structure of this formula, a measured one (COD 1521190) in space group R-3c."]}, "run_times": {"this_property": ["Our DFT code, r²SCAN DFPT permittivity and Born charges with their ground state (30 atoms, 24 k-points, further k-points of its own for the field's response): 21 s on 16 vCPUs (AMD EPYC).", "Our DFT code, RPA@r²SCAN dielectric matrix at one q-point with its ground state (30 atoms, 3 k-points, 1,853 empty bands, 150 eV screening cutoff): 52 s on 16 vCPUs (AMD EPYC).", "Our DFT code, DD-RSH-CAM single point (30 atoms, 18 k-points): 87 s on 16 vCPUs (AMD EPYC).", "Our DFT code, DD-RSH-CAM's screened stand-in single point with band energies (30 atoms, 18 k-points, bands at 1 k-point): 93 s on 16 vCPUs (AMD EPYC).", "Our DFT code, r²SCAN single point (30 atoms, 24 k-points): 14 s on 4 vCPUs (AMD EPYC).", "Our DFT code, HSE06 single point with band energies (30 atoms, 18 k-points, bands at 1 k-point): 3.4 min on 16 vCPUs (AMD EPYC).", "Our DFT code, r²SCAN single point with band energies (30 atoms, 48 k-points, bands at 4 k-points): 19 s on 4 vCPUs (AMD EPYC).", "Our DFT code, r²SCAN DFPT Γ-point phonons, permittivity and Born charges with their ground state (30 atoms, 24 k-points, further k-points of its own for the field's response): 66 s on 16 vCPUs (AMD EPYC).", "pydefect, finite-size charge corrections, 16 runs: 2 to 3 s each on 4 vCPUs, summing to 43 s.", "Its runs, timed or not, include those on the perfect crystal, and the semilocal search for the defect's structures."]}}